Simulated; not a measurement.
{"formula": "GdCu3(OH)6Cl3", "space_group": "P-3m1", "property": "band gap and magnetic moments under pressure", "method": {"name": "r²SCAN, from cells of slightly less and more volume with the shape and atoms relaxed, at 0 K", "program": "dft", "known_error": "In our tests of r²SCAN on nine mostly stiff crystals without moments, the gap's dE/d ln V was on average 1.0 eV from the measured one and its dE/dP 7 meV per GPa, though a soft crystal's error per GPa can be many times that, and those tests say nothing of a magnet's slopes."}, "notes": ["The remaining notes are on the crystal's structure and ground state.", "r²SCAN can choose the wrong magnetic order, or give one to a crystal that really has none."], "caution": "Some of these results are doubtful; see the notes after them.", "structure": {"cell": {"a": 6.812, "c": 5.592}, "sites": [["Gd", "1a", 0, 0, 0], ["Cu", "3e", 0.5, 0, 0], ["O", "6i", 0.1935, 0.8065, 0.1312], ["H", "6i", 0.2097, 0.7903, 0.3024], ["Cl", "1b", 0, 0, 0.5], ["Cl", "2d", "1/3", "2/3", 0.6278]], "relaxed_in": "r²SCAN", "starting_structure": "a calculated one from the Open Quantum Materials Database"}, "values": {"gap_slope_with_pressure_meV_per_GPa": 13.7, "gap_slope_with_log_volume_eV": -0.88, "least_direct_gap_slope_with_log_volume_eV": -0.88, "log_moment_slope_with_log_volume": 0.01, "hydrostatic_bulk_modulus_GPa": 64.3}, "ground_state": {"method": "r²SCAN", "program": "dft", "energy_above_hull_meV_per_atom": 0, "band_gap_eV": 1.54, "magnetic_order": "antiferromagnetic", "kind_of_order_is_decided_in_this_method": false}, "notes_on_the_results": {"notes": ["With 2% less and more volume (steps of 0.02 in ln V), and the shape and atoms relaxed, in the same magnetic order, the pressure changes by +1.35 and −1.22 GPa, which is a bulk modulus of 64.3 GPa. Each 1% of volume changes a by 0.29% and c by 0.42%.", "The r²SCAN gap changes by +14 meV when squeezed and by −21 meV when stretched, so dE/d ln V is −0.88 eV and dE/dP is 13.7 meV per GPa.", "The gap stays direct, so the least direct gap has nearly the same slope.", "The integral of the spin density's size, which is 0.52 μB per atom, changes by −0.02% when squeezed and by +0.02% when stretched, so d ln m/d ln V is 0.01.", "A slope of under 1 eV in the volume is within the method's error, so even its sign is unsure.", "The remaining notes are on the crystal's structure and ground state.", "The magnetic order is undecided, since the lowest states are too close to rank with confidence.", "In its magnetic order, a distortion shifts atoms by up to 0.04 Å, which is averaged out in the structure that is given.", "Without a U, the gap in r²SCAN of a compound with moments on an open d shell can be several times too narrow."]}, "run_times": {"this_property": ["r²SCAN relaxation in a fixed cell, 9 runs (38 atoms, 96 k-points, spin-polarised): from 73 s (2 steps) to 3.6 min (5 steps) on 16 vCPUs (Intel Xeon), summing to 19 min.", "r²SCAN single point with band energies, 3 runs (38 atoms, 96 k-points, bands at 49 k-points, spin-polarised): 93 s to 2.0 min each on 16 vCPUs (Intel Xeon), summing to 5.5 min.", "Together these used 6.6 vCPU-hours."]}}